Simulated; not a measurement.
{"formula": "CsCdBr3", "space_group": "P6_3/mmc", "property": "electronic permittivity and Born charges", "method": {"name": "HSE06 perturbation theory, with the ions held, on the structure from r²SCAN+rVV10", "program": "dft", "known_error": "In our tests of HSE06 on 19 crystals without moments, the electronic permittivity was typically 2% from the measured one, and at worst 35% too low."}, "notes": ["The indices and the reflectance, at normal incidence, hold well below the gap and above the vibrations, and the polarisability is by Clausius and Mossotti's relation. A single permittivity is a mean over directions, and the single index and the reflectance follow from the mean electronic permittivity. The principal indices are listed lowest first, and the birefringence is their spread.", "Tensors have x along a and y in the plane of a and b, and a Born tensor is that of the atom at its site's listed position, with a row for each direction of the field.", "The structure's stability wasn't tested in HSE06.", "The remaining notes are on the crystal's structure and ground state.", "The gap of a halide in r²SCAN+rVV10 is typically 25 to 35% too narrow, by our tests."], "caution": "Some of these results are doubtful; see the notes after them.", "values": {"electronic_permittivity": 3.26, "refractive_index": 1.8, "principal_refractive_indices": [1.791, 1.791, 1.831], "birefringence": 0.041, "reflectance_below_the_gap": 0.082, "electronic_polarisability_Å3_per_formula_unit": 17.2, "electronic_permittivity_tensor": [[3.21, 0, 0], [0, 3.21, 0], [0, 0, 3.35]], "born_charges_e": [{"site": "Cs", "mean": 1.41, "tensor": [[1.45, 0, 0], [0, 1.45, 0], [0, 0, 1.32]]}, {"site": "Cd", "mean": 2.28, "tensor": [[2.01, 0, 0], [0, 2.01, 0], [0, 0, 2.83]]}, {"site": "Br", "mean": -1.23, "tensor": [[-0.85, 0, 0], [0, -1.46, 0], [0, 0, -1.38]]}]}, "measured": ["Measured: refractive index 1.76 (hexagonal, at 1000 nm).", "Measured: refractive index 1.76 (at 1000 nm, quoted in a review table)."], "structure": {"cell": {"a": 7.637, "c": 6.656}, "sites": [["Cs", "2c", "1/3", "2/3", 0.25], ["Cd", "2a", 0, 0, 0], ["Br", "6h", 0.8321, 0.6642, 0.25]], "relaxed_in": "r²SCAN+rVV10", "starting_structure": "a measured one from the Crystallography Open Database"}, "ground_state": {"method": "r²SCAN+rVV10", "program": "dft", "energy_above_hull_meV_per_atom": 0, "magnetic_order": "none"}, "notes_on_the_results": {"notes": ["Those differ slightly, which adds to the error of any difference between the runs, and can by itself fail a check.", "The field's k-mesh was a little too coarse. So HSE06's response is corrected by two thirds of the change that r²SCAN shows from that mesh to a converged one, since HSE06's electronic permittivity changed by about that share in our tests. Uncorrected, the mean electronic permittivity is 3.22.", "The remaining notes are on the crystal's structure and ground state.", "The crystal's relaxation began in space group P6_3mc with 10 atoms in the primitive cell, and ended within 0.03 Å of the higher symmetry of space group P6_3/mmc."]}, "run_times": {"this_property": ["HSE06 single point (10 atoms, 12 k-points): 14 s on 16 vCPUs (AMD EPYC).", "HSE06 DFPT permittivity and Born charges with their ground state (10 atoms, 12 k-points): 4.0 min on 16 vCPUs (AMD EPYC).", "r²SCAN DFPT permittivity and Born charges with their ground state (10 atoms, 12 k-points): 44 s on 4 vCPUs (AMD EPYC).", "r²SCAN DFPT permittivity and Born charges with their ground state (10 atoms, 36 k-points, further k-points of its own for the field's response): 31 s on 4 vCPUs (AMD EPYC).", "Together these used 72 vCPU-minutes."]}}